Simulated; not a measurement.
{"formula": "RhSbS", "space_group": "P2_13", "property": "Raman spectrum", "method": {"name": "harmonic modes at Γ, from force constants, Born charges and Raman tensors by perturbation theory in r²SCAN, with Placzek's formula for a powder's areas at 532 nm and 300 K, off resonance", "program": "Our DFT code, with our own scripts for the modes, their symmetries and their areas", "known_error": "In our tests on 40 insulators, half of 110 measured Raman lines were met within 1.4%, and nine in ten within 7%; the line of largest area was the one that is measured strongest in 8 of 10 crystals (whose spectra we took from memory), and no efficiency was set against a measured one."}, "notes": ["Strongest means of largest area. Widths aren't calculated, and a narrow line may stand taller.", "Only a few kinds of bond are examined in naming a mode's motion, so it may also stretch others.", "Polar modes are given at their transverse frequencies, with only the Raman area that is scattered within about 15 cm⁻¹ of those. Their longitudinal and oblique waves scatter at other frequencies, and are left out of the lines, the total and the shares.", "The values leave out spin–orbit coupling."], "caution": "Some of these results are doubtful; see the notes after them.", "structure": {"cell": {"a": 6.07}, "sites": [["Rh", "4a", 0.261, 0.261, 0.261], ["Sb", "4a", 0.6296, 0.6296, 0.6296], ["S", "4a", 0.8674, 0.8674, 0.8674]], "relaxed_in": "r²SCAN", "starting_structure": "a calculated one from the Materials Project"}, "values": {"lines_allowed_by_symmetry": 14, "strongest_line_cm-1": 193, "strongest_line_percent_of_area": 37, "strongest_line_efficiency_1e-9_per_cm_per_sr": 8900, "total_efficiency_1e-9_per_cm_per_sr": 24000, "lines": [{"frequency_cm-1": 112, "symmetry": "A", "area_percent_of_strongest": 63, "kinetic_energy_and_motion": "Sb 75%, Rh 19%"}, {"frequency_cm-1": 118, "symmetry": "T", "area_percent_of_strongest": "<1", "kinetic_energy_and_motion": "Sb 55%, Rh 37%"}, {"frequency_cm-1": 125, "symmetry": "E", "area_percent_of_strongest": "<1", "kinetic_energy_and_motion": "Sb 59%, Rh 38%"}, {"frequency_cm-1": 165, "symmetry": "T", "area_percent_of_strongest": 3, "kinetic_energy_and_motion": "Sb 86%"}, {"frequency_cm-1": 191, "symmetry": "T", "area_percent_of_strongest": 21, "kinetic_energy_and_motion": "Rh 89%"}, {"frequency_cm-1": 193, "symmetry": "A", "area_percent_of_strongest": 100, "kinetic_energy_and_motion": "Rh 80%, Sb 20%"}, {"frequency_cm-1": 213, "symmetry": "E", "area_percent_of_strongest": 27, "kinetic_energy_and_motion": "Rh 48%, Sb 40%"}, {"frequency_cm-1": 217, "symmetry": "T", "area_percent_of_strongest": "<1", "kinetic_energy_and_motion": "Sb 47%, Rh 43%"}, {"frequency_cm-1": 230, "symmetry": "T", "area_percent_of_strongest": 1, "kinetic_energy_and_motion": "Sb 47%, Rh 47%"}, {"frequency_cm-1": 276, "symmetry": "E", "area_percent_of_strongest": 23, "kinetic_energy_and_motion": "S 85%; stretches Rh–S"}, {"frequency_cm-1": 289, "symmetry": "T", "area_percent_of_strongest": 10, "kinetic_energy_and_motion": "S 90%; stretches Rh–S"}, {"frequency_cm-1": 298, "symmetry": "T", "area_percent_of_strongest": 5, "kinetic_energy_and_motion": "S 80%, Rh 19%; stretches Rh–S"}, {"frequency_cm-1": 328, "symmetry": "A", "area_percent_of_strongest": 19, "kinetic_energy_and_motion": "S 93%; stretches Sb–S"}, {"frequency_cm-1": 345, "symmetry": "T", "area_percent_of_strongest": "<1", "kinetic_energy_and_motion": "S 90%; stretches Sb–S"}], "optical_modes_by_where_symmetry_allows_them": {"Raman": "3A + 3E", "Raman and infrared": "8T"}, "mean_electronic_permittivity": 17.63}, "ground_state": {"method": "r²SCAN", "program": "our DFT code", "energy_above_hull_meV_per_atom": 0, "magnetic_order": "none"}, "notes_on_the_results": {"notes": ["A spectrum might not resolve the strongest and the line at 190.6 cm⁻¹. As one line, they would have an efficiency of 10771 × 10⁻⁹ per cm and steradian, but only vibrations that symmetry makes equal count as one line here.", "In the vibration at 193 cm⁻¹, with the largest move of an atom taken as 0.1 Å, the first-order changes of length include +0.05 Å for Rh–S (2.47 Å long), +0.05 Å for Sb–S (2.50 Å long) and −0.07 Å for Rh–Sb (2.59 Å long).", "With a least direct gap of only 1.39 eV in r²SCAN, the Raman strengths are rough, and in our test a gap of 1.2 eV gave ZnO the wrong strongest line. They grow fast as a gap narrows, so any error in the gap shows in them, and a laser of 2.33 eV that is near the real gap, or above it, gives other strengths, by resonance.", "A separate calculation of its harmonic spectrum, by frozen waves, found no imaginary mode at its own wavevectors.", "The remaining notes are on the crystal's structure and ground state.", "Only estimates put some other structures of this formula higher, so one may still be lower. They rest partly on a stored DFT result in VASP's r²SCAN+D3, shifted by a fit to the scale of our DFT code's r²SCAN, and partly on a structure that a learned potential relaxed, and DFT didn't.", "Without spin–orbit coupling, a narrow gap in r²SCAN of a compound of Sb, Te, Hg or Tl can be too wide as well as too narrow."]}, "run_times": {"this_property": ["Our DFT code, r²SCAN DFPT Γ-point phonons, permittivity and Born charges with their ground state (12 atoms, 5×5×5 k-mesh, further k-points of its own for the field's response): 40 s on 16 vCPUs (AMD EPYC).", "Our DFT code, r²SCAN DFPT Raman tensors and χ⁽²⁾ with their ground state (12 atoms, 4×4×4 k-mesh, further k-points of its own for the field's response): 2.3 min on 16 vCPUs (AMD EPYC).", "Together these used 47 vCPU-minutes."]}}